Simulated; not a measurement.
{"material": "amorphous W₅₆N₃₄B₁₀", "nominal_atomic_percent": {"B": 10.0, "N": 34.0, "W": 56.0}, "how_its_cells_were_made": "The learned potential PET-MAD-S 1.6 cooled 6 melts of about 100 atoms (starting temperature 4400 to 4500 K) at 120 K/ps, with its pressure corrected to DFT's, to 45% of their starting temperature, and then to 300 K in a few ps. VASP, in r²SCAN at one k-point, without spin, then relaxed each glass's atoms and volume at 0 K. Springs keep nitrogen atoms from pairing while a cell is hot, so a real melt might lose that nitrogen as gas. So fast a quench leaves more disorder than a real glass has, and the composition may really crystallise or unmix.", "cell": "Number 5 of 6. One cell's values scatter about the glass's.", "atoms_in_the_cell": {"B": 10, "N": 34, "W": 56}, "structure": {"method": "A learned potential's quench, relaxed in r²SCAN by VASP.", "cubic_cell_side_angstrom": 10.706, "positions_angstrom": {"B": [[6.55, 10.08, 0.97], [9.89, 0.9, 8.09], [6.03, 3.51, 9.97], [9.49, 4.19, 7.96], [5.17, 10.11, 4.14], [2.32, 9.47, 0.82], [0.18, 7.39, 4.18], [0.1, 6.18, 5.68], [9.01, 8.25, 1.6], [3.68, 5.28, 0.85]], "N": [[2.98, 0.25, 8.99], [0.98, 8.8, 8.37], [8.06, 5.24, 0.28], [0.54, 3.43, 3.78], [5.28, 7.85, 6.33], [5.25, 0.0, 1.01], [1.37, 1.75, 10.27], [6.2, 6.33, 2.55], [10.54, 6.84, 6.99], [8.91, 2.43, 5.19], [1.16, 0.66, 4.4], [8.4, 9.66, 4.55], [7.59, 0.63, 9.37], [0.41, 4.55, 1.15], [4.43, 4.59, 7.07], [8.31, 4.19, 3.0], [2.38, 3.97, 9.03], [8.95, 8.49, 9.15], [5.77, 8.8, 3.64], [2.88, 6.93, 6.15], [2.48, 6.42, 8.75], [6.19, 2.7, 5.84], [5.06, 9.11, 8.46], [3.13, 4.45, 4.11], [2.92, 2.53, 2.45], [3.69, 7.61, 2.6], [8.62, 1.65, 2.57], [6.0, 2.26, 1.97], [0.52, 1.11, 1.99], [7.82, 9.61, 7.15], [8.83, 2.8, 0.08], [7.41, 6.99, 5.26], [10.67, 6.55, 10.37], [3.03, 9.45, 6.63]], "W": [[6.26, 10.61, 8.0], [7.21, 2.56, 3.89], [1.77, 5.3, 10.46], [2.74, 3.39, 6.99], [2.0, 6.1, 4.65], [10.56, 9.68, 4.64], [0.98, 10.54, 9.46], [8.57, 7.15, 10.41], [5.42, 0.92, 5.67], [7.87, 3.6, 6.43], [6.01, 1.34, 10.43], [0.8, 5.28, 7.9], [4.21, 9.94, 10.13], [9.79, 9.44, 7.65], [8.69, 7.73, 3.81], [4.26, 5.7, 2.96], [0.44, 2.63, 8.63], [6.02, 5.57, 0.64], [1.27, 8.42, 6.38], [4.57, 1.43, 3.15], [4.84, 3.96, 5.1], [9.89, 5.23, 3.82], [0.73, 1.03, 6.44], [6.84, 8.14, 1.82], [5.54, 2.86, 7.88], [8.68, 5.98, 6.49], [10.24, 1.65, 3.82], [3.75, 7.78, 7.77], [1.95, 4.31, 2.35], [7.01, 5.34, 4.05], [4.14, 9.59, 2.25], [8.42, 9.93, 10.56], [4.3, 5.11, 9.18], [2.83, 10.32, 4.77], [7.36, 5.11, 8.88], [2.32, 2.48, 4.58], [5.93, 7.65, 9.61], [2.39, 0.98, 1.28], [8.5, 10.39, 2.57], [0.04, 3.75, 5.92], [0.08, 9.81, 1.47], [1.47, 7.95, 10.12], [3.82, 7.45, 0.52], [9.84, 4.51, 10.17], [4.05, 8.0, 4.65], [3.3, 2.23, 9.65], [10.21, 1.5, 0.34], [7.43, 3.43, 1.3], [4.41, 3.27, 1.11], [10.63, 6.74, 1.78], [5.84, 6.03, 6.77], [1.75, 8.23, 2.79], [8.58, 0.53, 5.98], [8.25, 2.45, 8.84], [3.26, 0.81, 7.17], [6.6, 9.18, 5.58]]}}, "density": {"method": "The volume that VASP's r²SCAN gave after the learned potential's quench.", "known_error": "Against 31 measured amorphous metals it was 3% high on average, and its root-mean-square error in a change was 9%.", "g_per_cm3": 14.7}, "resistivity": {"method": "Calculated by the Kubo–Greenwood formula, in r²SCAN without spin, by our plane-wave PAW DFT code, at 500 eV on a shifted 3×3×3 mesh. The formula's delta function is broadened to a half-width of 0.1 eV at 1/e of its height. The conductivity is averaged over the axes. The structure is VASP's relaxed one, with no thermal motion, so the temperature enters only by the Fermi function. Spin–orbit coupling, localisation beyond the cell, and a real sample's impurities, voids and surfaces are left out.", "known_error": "It narrowly missed our bar on 93 measured amorphous metals with under 40% of Mn, Fe and Co. It was about 10% low on average, and the root-mean-square error of the logarithm was 26% (32% among films), against 53% for one constant. By a split made afterwards, the 71 that are based on transition metals give 21% against 28%, with 83% of clearly different pairs in the right order, where our bar is 85%. All ten that measure over 300 µΩ cm came out at 0.4 to 0.7 of that. Only one of the 93 held nitrogen, and none was a boride or phosphide of an early transition metal.", "cautions": ["Some of these results are doubtful; see the notes after them."], "at_300_k_microohm_cm": 255.0, "at_other_broadenings_microohm_cm": {"0.05 eV": 330.0, "0.2 eV": 223.0, "0.4 eV": 207.0}, "notes_on_the_results": {"cautions": ["In this cell, the program found no broadening at which the conductivity is level at 300 K.", "Halving or doubling the broadening changes it by over a fifth, so it isn't converged.", "The ten checked alloys that were calculated at over 200 µΩ cm came out at 0.5 to 1.4 of their measured values, and mostly too low."]}}, "density_of_states": {"method": "Our sums over the same levels, in r²SCAN without spin, by our plane-wave PAW DFT code, each broadened by exp(−x²/s²) with s = 0.15 eV, and counting both spins.", "known_error": "It wasn't checked against measurements. A measured Sommerfeld coefficient is larger than the bare one, by the electrons' coupling to vibrations and spins.", "at_the_fermi_level_per_ev_and_atom": 0.35}, "run_times": ["r²SCAN ground state and Kubo–Greenwood sums in our DFT code (100 atoms): 132 s on 16 vCPUs (AMD EPYC)."]}